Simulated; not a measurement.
{"formula": "AuSn2Sb2", "space_group": "Pbam", "property": "plasma frequency and Fermi velocity", "method": {"name": "r²SCAN+rVV10", "program": "The DFT code and BoltzTraP2 26.3.1", "known_error": "In our tests on 28 metals, its plasma frequencies missed the measured ones by 13% in the median and were mostly too high, most of all in the magnets Fe and FeSn, at 1.7 and 2.6 times the measured."}, "notes": ["BoltzTraP2 interpolated the bands from 6528 irreducible k-points. The sums over the Fermi surface are at 300 K, without spin–orbit coupling. The plasma frequency is Drude's, unscreened. All electrons are taken to have one mean free path λ, which isn't calculated. Correlations that make electrons heavier are left out."], "values": {"plasma_frequency_eV": 5.98, "rms_fermi_velocity_1e5_m_per_s": 8.92, "resistivity_times_mean_free_path_1e-16_ohm_m2": 13.3, "lowest_plasma_frequency_eV": 5.0, "highest_plasma_frequency_eV": 7.18, "resistivity_times_mean_free_path_along_best_axis_1e-16_ohm_m2": 9.36, "resistivity_times_mean_free_path_along_worst_axis_1e-16_ohm_m2": 18.5}, "structure": {"cell": {"a": 5.904, "b": 11.233, "c": 3.922}, "sites": [["Au", "2a", 0, 0, 0], ["Sn", "4g", 0.1626, 0.3296, 0], ["Sb", "4h", 0.2374, 0.6231, 0.5]], "relaxed_in": "r²SCAN+rVV10", "starting_structure": "a calculated one from the Alexandria database"}, "ground_state": {"method": "r²SCAN+rVV10", "program": "dft", "energy_above_hull_meV_per_atom": 134, "magnetic_order": "none"}, "notes_on_the_results": {"notes": ["The plasma frequency is 7.18 eV along c, 5.53 along a and 5.00 along b, with a root mean square of 5.98. On their own k-mesh, these sums have 0.45 states per eV and atom at the Fermi level.", "The resistivity times λ is 9.36 × 10⁻¹⁶ Ω m² along c, 15.3 along a and 18.5 along b, with a harmonic mean of 13.3."]}, "run_times": {"this_property": ["r²SCAN+rVV10 single point with band energies, 16 runs (10 atoms, 180 k-points): from 9 s (bands at 64 k-points) to 42 s (bands at 1,306 k-points) on 16 vCPUs (AMD EPYC), summing to 7.0 min.", "BoltzTraP2, band interpolation and Boltzmann transport, 5 runs (10 atoms, 10 bands): from 13 s (64 irreducible k-points) to 69 s (2,484 irreducible k-points) on 4 vCPUs (AMD EPYC), summing to 2.3 min.", "BoltzTraP2, band interpolation and Boltzmann transport (10 atoms, 10 bands, 6,528 irreducible k-points): 3.3 min on 32 vCPUs (AMD EPYC).", "Together these used 3.8 vCPU-hours."]}}